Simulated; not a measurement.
{"formula": "CeWO4Cl", "space_group": "P2_1/c", "property": "the band gap in LAK, TASK, mTASK or HLE17, semilocal stand-ins for a hybrid", "method": {"name": "a meta-GGA made for gaps, starting from the crystal as relaxed in r²SCAN+U (U = 1 eV on Ce and 3 eV on W)", "program": "VASP 6.6.1", "settings": {"functional": "mTASK"}, "run_in": "mTASK", "in_general": "Each meta-GGA is self-consistent on the ground state's structure and magnetic order, without spin–orbit coupling. Against measured gaps, our mean signed errors for s–p semiconductors and for insulators over 4.5 eV were: TASK +0.1 and −0.5 eV, mTASK +0.4 and +0.5, LAK −0.2 and −2.4, HLE17 −0.3 and −1.7, and r²SCAN −0.6 and −2.5. All were low for oxides with empty d shells, and TASK averaged −0.7 in oxides and fluorides. VASP gives the levels, and our own scripts find the band edges. Any check in GPAW calls Libxc through a wrapper of our own for LAK and HLE17, and makes some of its PAW files afresh.", "caveats": ["In an insulator, potentials of this kind put the f levels of Ce too near the Fermi level. So a real gap that involves them usually comes out too small, and is often missing where the shell holds electrons."]}, "notes": ["In an insulator, potentials of this kind put the f levels of Ce too near the Fermi level. So a real gap that involves them usually comes out too small, and is often missing where the shell holds electrons."], "structure": {"cell": {"a": 19.69, "b": 5.961, "c": 7.734, "beta": 101.31}, "sites": [["Ce", "4e", 0.1049, 0.193, 0.1787], ["Ce", "4e", 0.3951, 0.6947, 0.574], ["W", "4e", 0.1776, 0.7486, 0.4875], ["W", "4e", 0.3225, 0.248, 0.8104], ["O", "4e", 0.1333, 0.0188, 0.4734], ["O", "4e", 0.1353, 0.0138, 0.91], ["O", "4e", 0.1701, 0.6854, 0.7148], ["O", "4e", 0.2321, 0.2482, 0.241], ["O", "4e", 0.2679, 0.7419, 0.0091], ["O", "4e", 0.3295, 0.1851, 0.0449], ["O", "4e", 0.3652, 0.5136, 0.2759], ["O", "4e", 0.3667, 0.5186, 0.8398], ["Cl", "4e", 0.0103, 0.734, 0.6311], ["Cl", "4e", 0.4896, 0.234, 0.1206]], "relaxed_in": "r²SCAN+U (U = 1 eV on Ce and 3 eV on W)", "starting_structure": "a measured one from the Crystallography Open Database"}, "values": {"band_gap_in_mTASK_in_eV": 0.6, "excess_of_the_least_direct_gap_over_the_band_gap_in_mTASK_in_eV": 0}, "notes_on_the_results": {"notes": ["Band gap in mTASK, by VASP, on the structure and in the magnetic order that r²SCAN+U gave: 0.60 eV, direct, at Γ. Both edges belong to the majority spin. It has no U, but was started by a run in r²SCAN with one, in the ground state's filling of the d and f orbitals, and kept that filling.", "Band gap in r²SCAN+U itself, by our DFT code in the ground state: 1.39 eV, direct, at the zone-boundary point k = (0.5, 0, 0). Here k is in the reciprocal axes of the conventional cell.", "Moments within atomic spheres in mTASK: Ce 0.96 μB (r²SCAN+U has 0.95)."]}, "run_times": {"this_calculation": ["VASP, mTASK ground state and band-edge search, including its r²SCAN+U start (56 atoms, 12 k-points, spin-polarised): 7.1 h on 60 vCPUs (AMD EPYC)."]}}